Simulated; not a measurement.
{"formula": "Y2Ag2Si3", "space_group": "Cmcm", "property": "relaxed structure and formation energy", "method": {"name": "r²SCAN", "program": "dft", "known_error": "On alloys and other crystals with few anions or none in our tests, it missed measured formation enthalpies by 0.05 eV per atom and volumes by 1.5% on average. Its competing phases and elements may have used any of our builds. Put on one zero, their energies agreed within 0.13 meV per atom in nine of ten, but about one magnetic run in fifty ended in another state."}, "notes": ["A learned potential took the relaxation's first steps, and DFT finished it. No distortion of lower symmetry was looked for, except any that an order of spins or orbitals brings, so the crystal may be unstable against one.", "The hull is built from a list of measured and predicted phases of these elements, in the same method. Most of those were relaxed by a learned potential and then loosely by DFT, which in a few left the potential's cell as it was.", "In our tests the cohesive energies of 22 transition metals missed by 0.4 eV per atom on average, and a compound carries its elements' errors in proportion.", "The states at the Fermi level are averaged over about 0.1 eV.", "A label such as Y1 counts that element's sites, in the structure's order.", "The formation energy is relative to hcp Y (ferromagnetic in r²SCAN, unlike the real metal; the moments lower that metal by about 40 meV per Y atom), fcc Ag and diamond Si.", "Our list of phases has no other structure of this formula, so none was compared."], "values": {"formation_energy_eV_per_atom": -0.571, "energy_above_hull_meV_per_atom": 0, "cohesive_energy_eV_per_atom": 4.57, "band_gap_eV": 0.0, "states_at_fermi_level_per_eV_per_atom": 0.24, "unenhanced_sommerfeld_coefficient_mJ_per_K2_per_mol_of_atoms": 0.58, "density_g_per_cm3": 5.91, "volume_Å3_per_atom": 19.17, "magnetic_order": "none", "dimensions_of_bonding": 3, "is_polar": false, "nearest_neighbours_Å": {"Si–Si": 2.32, "Ag–Si": 2.52, "Y–Si": 3.0}, "neighbours": {"Y1": "9 Si (1 at 3.08, 4 at 3.12 and 4 at 3.14 Å), 4 Ag at 3.53 Å and 1 Y at 3.69 Å", "Y2": "6 Si (4 at 3.00 and 2 at 3.11 Å), 6 Ag (4 at 3.06 and 2 at 3.20 Å) and 1 Y at 3.69 Å [2 more Si at 3.69 Å]", "Ag": "4 Si (1 at 2.52, 2 at 2.62 and 1 at 2.66 Å), 3 Ag (1 at 2.75 and 2 at 3.19 Å) and 5 Y (2 at 3.06, 1 at 3.20 and 2 at 3.53 Å)", "Si1": "6 Ag (4 at 2.62 and 2 at 2.66 Å) and 3 Y (1 at 3.08 and 2 at 3.11 Å) [2 more Y at 3.69 Å]", "Si2": "2 Si at 2.32 and 2.40 Å, 1 Ag at 2.52 Å and 6 Y (2 at 3.00, 2 at 3.12 and 2 at 3.14 Å)"}, "lowest_mixture_of_other_formulas": [{"formula": "Y2AgSi3", "space_group": "Imm2", "share_of_atoms": 0.429, "formation_energy_eV_per_atom": -0.66, "structure_is_by_analogy": true}, {"formula": "YAg2Si2", "space_group": "I4/mmm", "share_of_atoms": 0.357, "formation_energy_eV_per_atom": -0.419, "structure_is_by_analogy": true}, {"formula": "YAgSi", "space_group": "P-62m", "share_of_atoms": 0.214, "formation_energy_eV_per_atom": -0.641, "structure_is_from": "the Materials Project"}], "energy_above_that_mixture_meV_per_atom": -1}, "structure": {"cell": {"a": 4.279, "b": 18.066, "c": 6.945}, "sites": [["Y", "4c", 0, 0.0517, 0.25], ["Y", "4c", 0, 0.8474, 0.25], ["Ag", "8f", 0, 0.3124, 0.5522], ["Si", "4c", 0, 0.2222, 0.25], ["Si", "8f", 0, 0.4429, 0.0772]], "relaxed_in": "r²SCAN", "before_relaxation": {"source": "a guess, made by putting other elements into another crystal's structure, and relaxing or resizing it with learned potentials", "space_group": "Cmcm", "cell": {"a": 4.303, "b": 18.103, "c": 6.923}, "sites": [["Y", "4c", 0, 0.0514, 0.25], ["Y", "4c", 0, 0.8461, 0.25], ["Ag", "8f", 0, 0.3139, 0.5521], ["Si", "4c", 0, 0.2213, 0.25], ["Si", "8f", 0, 0.4429, 0.0773]]}}, "notes_on_the_results": {"notes": ["The relaxed crystal is itself among the listed phases, one built by analogy with a form of Li₂Sm₂Si₃.", "No lower state came from starting with parallel spins.", "It has no gap, as the valence and conduction bands overlap, by at least 0.67 eV."]}, "run_times": {"relaxation_and_ground_state": ["The learned potential PET-MAD, first guess at the structure, which DFT may not use (14 atoms): 13 s on 4 vCPUs (AMD EPYC).", "r²SCAN single point, 4 runs (14 atoms): from 9 s (120 k-points, light settings) to 26 s (120 k-points, spin-polarised, light settings) on 4 vCPUs (AMD EPYC), summing to 66 s.", "r²SCAN single point (14 atoms, 360 k-points): 15 s on 16 vCPUs (AMD EPYC).", "r²SCAN relaxation (14 atoms, 162 k-points, 5 steps): 15 s on 16 vCPUs (AMD EPYC).", "r²SCAN single point with band energies, 3 runs (14 atoms, 162 k-points): from 9 s (bands at 166 k-points) to 28 s (bands at 493 k-points) on 16 vCPUs (AMD EPYC), summing to 48 s.", "r²SCAN single point with band energies (14 atoms, 162 k-points, bands at 21 k-points): 21 s on 4 vCPUs (AMD EPYC).", "Together these used 27 vCPU-minutes."]}}